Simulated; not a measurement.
{"guest": "O", "face": "Ru(10-11)", "about": "O on the face and between the atoms under it. That bears on whether it gathers at the face of a growing film of Ru, or is buried in it. The face was cut from the crystal with a = 2.71, c = 4.28 Å.", "coverage": "7 O atoms in the cell, or 10.6 on each nm². One goes under the face while the others stay on their sites.", "method": "Plane-wave PAW DFT in VASP 6.6.1, with its usual datasets at 450 eV. rev-vdW-DF2 made the structures, from the proposals of the learned potential PET-MAD. RPBE, BEEF-vdW and r²SCAN+rVV10 are single points on those, with all lengths scaled to each one's own lattice. The face is an ideal one, in a small cell with no other defect, and energies are electronic unless they say otherwise. The slab is Ru60, 10.5 Å thick with its lowest 20 atoms held, in a cell of 0.66 nm² by 24.1 Å. Its k-mesh is 3×3 for structures and 4×4 shifted for energies, which are extrapolated from a Gaussian smearing of 0.2 eV, and have a dipole correction. The slab's runs have no spin, and each state was tested for a magnet from one start in rev-vdW-DF2. Against rev-vdW-DF2's, lengths are +0.9% in RPBE, +0.8% in BEEF-vdW, -0.3% in r²SCAN+rVV10. A depth is measured from the surface that a ball of radius 4 Å traces as it rolls over the film's nuclei. An atom is on the face where that is negative, shallow down to 2.15 Å, and deep from there to 4.3 Å.", "search": "PET-MAD relaxed 64 layers on the lone atom's sites, and DFT 3 of them. The layer is the lowest whose atoms all stay apart and on the face. The atom that goes under is PET-MAD's most weakly bound, among those whose removal moves no other by over 0.9 Å, if there are any. PET-MAD relaxed 365 starts of that atom, on the face and under it, and found 64 minima that leave the other atoms on their sites. DFT relaxed the lowest few of each zone, and also started in up to three shallow holes where PET-MAD has no minimum. A zone's state is the lowest that ended there. Any structure in which whole planes of the film had slid was set aside, even if lower, since these values are for the unfaulted film. PET-MAD then tried 96 bands between near minima, and 48 pushes of the atom. A top is the highest saddle that DFT converged on the lowest route that was found between two states, and was followed down on both sides. A route may begin at any site on the face whose depth is less than −0.8 Å, since moves along the face are taken to be easier. A lower state or route may exist, and a hop this near the face needn't have the bulk's barrier. Last, as a test, each buried state with a film atom over 0.6 Å off its clean site was shaken at random, by about 0.08 Å an atom, and relaxed again. One such shake can miss an unstable state.", "known_errors": ["Our check against measurements, mostly quoted ones, had only lone atoms in pure metals, with no halogen and only two on a lattice site. It added the interstitials' zero-point energies. For the deepest H's energy against the enthalpy of solution in the bulk, in 14 cases (H), rev-vdW-DF2 was off by a mean 0.11 eV (24% of their mean size), and by 21% in the changes between them, which met our mark. The first figure is 42% in RPBE, 52% in BEEF-vdW and 23% in r²SCAN+rVV10. For the face's state against the deepest, beside the enthalpy of segregation, in 15 cases (C, S, Si and H), rev-vdW-DF2 was off by a mean 0.29 eV (23% of their mean size), and by 56% in the changes between them, which missed our mark. The first figure is 25% in RPBE, 25% in BEEF-vdW and 30% in r²SCAN+rVV10. Those on a lattice site were off by 0.70 eV (50%) and 0.75 eV (79%), against measurements that we had marked beforehand as weak.", "For the barriers against measured ones, most of which are of diffusion in the bulk and were set beside the inner hop's, in 15 cases (C, H, N and O), rev-vdW-DF2 was off by a mean 0.24 eV (18% of their mean size), and by 34% in the changes between them, which missed our mark. The first figure is 17% in RPBE, 19% in BEEF-vdW and 19% in r²SCAN+rVV10.", "In random samples, the differences between a case's states and tops moved by a mean 0.01 eV (1% of their mean size) and at most 0.10 eV, in 174 cases, with two more k-points each way in rev-vdW-DF2. Lone atoms' formation energies then moved by a mean 0.01 eV (1% of their mean size) and at most 0.14 eV, in 171 cases. The Bader charges' grid wasn't tested.", "Our DFT code, a second code with its own datasets, differed on the energies between states and tops by a mean 0.02 eV (1% of their mean size) and at most 0.14 eV, in 122 cases, and in r²SCAN+rVV10 by a mean 0.02 eV (1% of their mean size) and at most 0.15 eV, in 122 cases. It didn't repeat the formation energies.", "On lattice sites, a larger slab moved those differences in rev-vdW-DF2 by a mean 0.11 eV (13% of their mean size) and at most 0.53 eV, in 18 cases, and the formation energies by a mean 0.09 eV (5% of their mean size) and at most 0.59 eV, in 20 cases.", "Between the atoms, a larger slab moved those differences in rev-vdW-DF2 by a mean 0.08 eV (4% of their mean size) and at most 0.37 eV, in 9 cases, and the formation energies by a mean 0.05 eV (4% of their mean size) and at most 0.20 eV, in 9 cases.", "With three times the starts, on the same potential, 1 of 119 states and 1 of 15 tops were new or over 0.05 eV lower."], "states": {"on the face": {"mean_formation_energy_eV": {"from": "H2O less H2, in the gas", "rev-vdW-DF2": -0.22, "RPBE": 0.22, "BEEF-vdW": 0.01, "r²SCAN+rVV10": -0.22, "range": "0.44 eV, 263% of their mean size", "signs": "differ"}, "in_rev-vdW-DF2": {"depth_Å": -1.53, "height_over_the_clean_face's_outermost_atoms_Å": 1.03, "nearest_neighbours_Å": {"Ru": [2.04, 2.04, 2.34, 2.34]}, "nearest_other_guest_Å": 2.96, "bader_charge_e": -0.79, "largest_move_of_a_film_atom_Å": 0.16, "strain_energy_of_the_film_without_its_guests_on_the_structures_mesh_eV": 0.67, "wavenumbers_cm-1": "219 324 470", "it_and_its_neighbours_Å": "O 0.00 0.00 1.03; Ru 0.49 -1.73 0.07; Ru -1.79 -0.08 0.07; Ru 1.93 0.37 -0.24; Ru -0.26 1.95 -0.24; O 0.46 3.06 1.30; O 2.36 -1.78 1.06; O -2.82 -1.47 1.15; O -0.51 -3.14 1.15; O -2.45 1.67 1.07; O 2.75 1.42 1.30"}}, "shallow": {"energy_over_that_on_the_face_eV": {"rev-vdW-DF2": 2.25, "RPBE": 2.21, "BEEF-vdW": 2.1, "r²SCAN+rVV10": 2.23, "range": "0.15 eV, 7% of their mean size", "signs": "agree"}, "in_rev-vdW-DF2": {"depth_Å": 0.83, "height_over_the_clean_face's_outermost_atoms_Å": -0.63, "nearest_neighbours_Å": {"Ru": [1.98, 2.01, 2.02, 2.06]}, "nearest_other_guest_Å": 2.53, "bader_charge_e": -0.9, "largest_move_of_a_film_atom_Å": 1.43, "strain_energy_of_the_film_without_its_guests_on_the_structures_mesh_eV": 3.63, "wavenumbers_cm-1": "420 475 542", "it_and_its_neighbours_Å": "O 0.00 0.00 -0.63; Ru 0.99 0.47 1.03; Ru -1.09 -1.49 0.18; Ru 0.74 -1.30 -1.98; Ru -1.53 0.31 -1.96; O -0.99 3.44 1.34; O 0.57 -1.45 1.36; O 4.10 -1.12 1.17; O -2.03 -2.92 1.19; O -3.53 1.85 1.03; O 1.66 2.22 1.56"}}, "deep": {"energy_over_that_on_the_face_eV": {"rev-vdW-DF2": 2.8, "RPBE": 2.75, "BEEF-vdW": 2.75, "r²SCAN+rVV10": 2.85, "range": "0.10 eV, 4% of their mean size", "signs": "agree"}, "in_rev-vdW-DF2": {"depth_Å": 2.41, "height_over_the_clean_face's_outermost_atoms_Å": -2.63, "nearest_neighbours_Å": {"Ru": [1.9, 1.92, 1.93, 1.93]}, "nearest_other_guest_Å": 4.38, "bader_charge_e": -0.91, "largest_move_of_a_film_atom_Å": 0.57, "strain_energy_of_the_film_without_its_guests_on_the_structures_mesh_eV": 2.97, "wavenumbers_cm-1": "586 611 732", "it_and_its_neighbours_Å": "O 0.00 0.00 -2.63; Ru 0.94 1.30 -1.61; Ru 0.04 0.05 -4.55; Ru 0.51 -1.82 -2.25; Ru -1.89 -0.10 -2.25; O 1.26 4.24 1.45; O 2.84 -0.50 1.18; O -2.08 -0.44 1.20; O 0.24 -2.11 1.20; O -1.37 2.53 1.18; O 3.62 2.55 1.45"}}}, "barriers": {"rates": "By transition-state theory for one atom, at kT/h over the highest in free energy of the top and the two states, with no tunnelling or count of equivalent paths. Only that atom vibrates, harmonically and as in rev-vdW-DF2, with modes under 50 cm⁻¹ raised to that. At a top it has the two modes across its own motion.", "°C": [200, 300, 400], "from the face to the shallow state": {"route": "PET-MAD's route has 1 saddle. DFT tried the tops of 2 routes.", "inward": {"barrier_eV": {"rev-vdW-DF2": 2.61, "RPBE": 2.53, "BEEF-vdW": 2.4, "r²SCAN+rVV10": 2.61, "range": "0.21 eV, 8% of their mean size"}, "rev-vdW-DF2_zero_point_change_to_the_top_eV": 0.0, "rev-vdW-DF2_prefactor_at_300_°C_per_s": "3.9e+12", "log10_rate_constant_per_s": {"rev-vdW-DF2": [-15.2, -10.3, -6.9], "RPBE": [-14.4, -9.7, -6.4], "BEEF-vdW": [-12.9, -8.5, -5.3], "r²SCAN+rVV10": [-15.2, -10.4, -7.0], "range": [2.3, 1.9, 1.7]}}, "outward": {"barrier_eV": {"rev-vdW-DF2": 0.36, "RPBE": 0.32, "BEEF-vdW": 0.3, "r²SCAN+rVV10": 0.38, "range": "0.08 eV, 24% of their mean size"}, "rev-vdW-DF2_zero_point_change_to_the_top_eV": -0.03, "rev-vdW-DF2_prefactor_at_300_°C_per_s": "8.0e+12", "log10_rate_constant_per_s": {"rev-vdW-DF2": [9.4, 10.0, 10.5], "RPBE": [9.7, 10.3, 10.7], "BEEF-vdW": [10.0, 10.5, 10.9], "r²SCAN+rVV10": [9.1, 9.8, 10.3], "range": [0.9, 0.7, 0.6]}}, "top_in_rev-vdW-DF2": {"depth_Å": 0.3, "height_over_the_clean_face's_outermost_atoms_Å": -0.22, "nearest_neighbours_Å": {"Ru": [1.94, 1.96, 2.14]}, "nearest_other_guest_Å": 2.49, "bader_charge_e": -0.89, "largest_move_of_a_film_atom_Å": 1.57, "strain_energy_of_the_film_without_its_guests_on_the_structures_mesh_eV": 3.52, "wavenumbers_cm-1": "456 533", "it_and_its_neighbours_Å": "O 0.00 0.00 -0.22; Ru 1.40 0.18 1.11; Ru -0.85 -1.73 0.16; Ru -1.25 -0.01 -1.95; O -0.71 3.14 1.32; O 0.85 -1.74 1.35; O -4.00 -1.41 1.16; O -1.76 -3.19 1.15; O -3.26 1.60 1.01; O 1.99 2.02 1.55"}, "minima_on_its_two_sides_in_rev-vdW-DF2": {"outer": {"is": "on the face", "depth_Å": -1.53, "eV_against_the_top_on_the_structures_mesh": -2.6}, "inner": {"is": "shallow", "depth_Å": 0.82, "eV_against_the_top_on_the_structures_mesh": -0.36}}}, "from the shallow state to the deep state": {"route": "PET-MAD's route has 3 saddles, of which DFT tried the highest 2. DFT tried the tops of 3 routes.", "inward": {"barrier_eV": {"rev-vdW-DF2": 2.0, "RPBE": 1.95, "BEEF-vdW": 2.0, "r²SCAN+rVV10": 2.19, "range": "0.24 eV, 12% of their mean size"}, "rev-vdW-DF2_zero_point_change_to_the_top_eV": 0.0, "rev-vdW-DF2_prefactor_at_300_°C_per_s": "5.8e+12", "log10_rate_constant_per_s": {"rev-vdW-DF2": [-8.6, -4.8, -2.2], "RPBE": [-8.1, -4.4, -1.9], "BEEF-vdW": [-8.5, -4.8, -2.2], "r²SCAN+rVV10": [-10.6, -6.5, -3.7], "range": [2.5, 2.1, 1.8]}}, "outward": {"barrier_eV": {"rev-vdW-DF2": 1.45, "RPBE": 1.42, "BEEF-vdW": 1.35, "r²SCAN+rVV10": 1.58, "range": "0.23 eV, 16% of their mean size"}, "rev-vdW-DF2_zero_point_change_to_the_top_eV": -0.03, "rev-vdW-DF2_prefactor_at_300_°C_per_s": "8.7e+12", "log10_rate_constant_per_s": {"rev-vdW-DF2": [-2.3, 0.4, 2.3], "RPBE": [-1.9, 0.7, 2.6], "BEEF-vdW": [-1.1, 1.4, 3.1], "r²SCAN+rVV10": [-3.6, -0.7, 1.4], "range": [2.5, 2.1, 1.7]}}, "top_in_rev-vdW-DF2": {"depth_Å": 2.31, "height_over_the_clean_face's_outermost_atoms_Å": -2.59, "nearest_neighbours_Å": {"Ru": [1.85, 1.86, 1.86]}, "nearest_other_guest_Å": 3.94, "bader_charge_e": -0.91, "largest_move_of_a_film_atom_Å": 0.4, "strain_energy_of_the_film_without_its_guests_on_the_structures_mesh_eV": 2.77, "wavenumbers_cm-1": "698 746", "it_and_its_neighbours_Å": "O 0.00 0.00 -2.59; Ru 0.44 0.72 -4.24; Ru -1.63 0.54 -1.86; Ru 0.99 -1.29 -1.67; O 1.31 2.05 1.39; O 3.08 -2.63 1.16; O -1.98 -2.53 1.24; O 0.29 -4.26 1.27; O -1.31 0.53 1.09; O 3.59 0.37 1.46"}, "minima_on_its_two_sides_in_rev-vdW-DF2": {"outer": {"is": "shallow", "depth_Å": 1.44, "eV_against_the_top_on_the_structures_mesh": -1.7}, "inner": {"is": "deep", "depth_Å": 2.59, "eV_against_the_top_on_the_structures_mesh": -0.8}}}}, "notes_on_the_results": {"doubts": ["The shallow state has one of the film's atoms 1.4 Å off its site, so its energy includes that rearrangement."]}, "run_times": ["rev-vdW-DF2 single points on a crystal at several volumes in VASP (2 atoms): 370 s on 16 vCPUs (AMD EPYC).", "RPBE single points on a crystal at several volumes in VASP (2 atoms): 45 s on 16 vCPUs (AMD EPYC).", "BEEF-vdW single points on a crystal at several volumes in VASP (2 atoms): 384 s on 16 vCPUs (AMD EPYC).", "r²SCAN+rVV10 single points on a crystal at several volumes in VASP (2 atoms): 132 s on 16 vCPUs (AMD EPYC).", "a search with the learned potential PET-MAD, 9 runs (60 to 67 atoms): 23 to 3,709 s each on 16 vCPUs (AMD EPYC, Intel Xeon).", "rev-vdW-DF2 relaxation of a slab in VASP, with the learned potential PET-MAD choosing the steps, 20 runs (60 to 67 atoms): 1,042 to 4,943 s each on 16 vCPUs (AMD EPYC, Intel Xeon).", "rev-vdW-DF2 single point on a slab in VASP, with Bader's charges by critic2, 9 runs (60 to 67 atoms): 924 to 1,730 s each on 16 vCPUs (AMD EPYC, Intel Xeon).", "RPBE, BEEF-vdW and r²SCAN+rVV10 single points on a slab in VASP, 6 runs (60 to 67 atoms): 3,477 to 7,157 s each on 16 vCPUs (AMD EPYC, Intel Xeon).", "rev-vdW-DF2 test for spin in VASP (60 atoms): 2,128 s on 16 vCPUs (Intel Xeon).", "rev-vdW-DF2 test for spin, force constants of a guest, and single point without it in VASP, 6 runs (67 atoms): 3,600 to 7,113 s each on 16 vCPUs (AMD EPYC, Intel Xeon).", "rev-vdW-DF2 search for a saddle in VASP, with the learned potential PET-MAD choosing the steps, 6 runs (67 atoms): 3,476 to 4,131 s each on 16 vCPUs (AMD EPYC, Intel Xeon).", "rev-vdW-DF2 relaxations from a saddle's two sides in VASP, with the learned potential PET-MAD choosing the steps, 2 runs (67 atoms): 5,313 to 10,186 s each on 16 vCPUs (AMD EPYC, Intel Xeon).", "rev-vdW-DF2 relaxation of a molecule, and its single points in four functionals, in VASP, 2 runs (2 to 3 atoms): 132 to 209 s each on 16 vCPUs (AMD EPYC)."]}